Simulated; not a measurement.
{"formula": "Mg3Ag3Au2", "space_group": "Pmmm", "property": "Mössbauer parameters", "of": {"nucleus": "197Au"}, "method": {"name": "r²SCAN", "program": "dft", "known_error": "Those of linear gold(I) were 11 to 38% too small, and those of square-planar gold(III) up to 1.9 mm/s off, most of all where the measured one is near zero."}, "notes": ["Spin–orbit coupling is left out, which can move the gradients at and beside Au. In our tests it moved some heavy elements' by next to nothing, and Bi's in Bi₂Se₃ by over half.", "The line was fitted to shifts from −1.47 to +2.45 mm/s, so one outside that range may be further off."], "values": {"sites": {"Au": {"isomer_shift_mm_per_s": null, "quadrupole_splitting_mm_per_s": -0.64, "Vzz_1e21_V_per_m2": -5.83, "asymmetry": 0.43, "Vzz_axis": "along b"}}}, "structure": {"cell": {"a": 4.488, "b": 4.537, "c": 6.897}, "sites": [["Mg", "1a", 0, 0, 0], ["Mg", "1c", 0, 0, 0.5], ["Mg", "1f", 0.5, 0.5, 0], ["Ag", "1h", 0.5, 0.5, 0.5], ["Ag", "2r", 0, 0.5, 0.247], ["Au", "2s", 0.5, 0, 0.2425]], "relaxed_in": "r²SCAN", "starting_structure": "a calculated one from the Alexandria database"}, "ground_state": {"method": "r²SCAN", "program": "dft", "energy_above_hull_meV_per_atom": 43, "magnetic_order": "none"}, "notes_on_the_results": {"notes": ["The parameters are for atoms at rest. Velocities are for the γ ray of 77.3 keV. The splitting has the sign of eQVzz, for the ground level's tabulated quadrupole moment Q of +547 mb (Stone, IAEA, INDC(NDS)-0833, 2021).", "At Au the isomer shift comes out as +3.71 mm/s.", "At Au, a coarser mesh of k-points changes the quadrupole splitting by 0.07 mm/s.", "By Löwdin's projections in the DFT code, Au's d orbitals hold 9.83 electrons, and dxy + dx²−y² − (dxz + dyz)/2 − dz² is 0.00, with z along the axis of Vzz. These counts move charge from anions to cations, so they compare only between sites with like neighbours, and to about 0.03 electron. A positive imbalance makes Vzz more positive, but uneven p orbitals, which aren't counted, often outweigh it.", "The isomer shift is against a source in Pt, from the density at the nucleus by a straight line that is fitted to the measured shifts of 12 sites. It misses those by nearly a fifth of their range, so the shift isn't given as a value."]}, "run_times": {"this_property": ["r²SCAN single point with electric field gradients (8 atoms, 2,704 k-points): 64 s on 4 vCPUs (Intel Xeon).", "r²SCAN single point with electric field gradients on a coarser k-mesh as a check (8 atoms, 1,344 k-points): 89 s on 4 vCPUs (Intel Xeon).", "r²SCAN single point (8 atoms, 640 k-points): 27 s on 4 vCPUs (AMD EPYC).", "Together these used 12 vCPU-minutes."]}}